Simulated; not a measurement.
{"material": "amorphous SiO₂/largely crystalline HfO₂ with an oxide layer of Zr, at 10.9×10¹⁴ cations/cm²", "family": "thinner and thicker dipole layers between amorphous silica and largely crystalline hafnia", "design": {"dopant": "Zr", "codopant": null, "share": 50, "cations": 12}, "added_cations_1e14_per_cm2": {"Zr": 10.88}, "method": "Learned potentials made this structure. NEP89 quenched the two films, and PET-MAD relaxed them, and then, with every mass set to 25 u, melted the middle of the stack at 5000 K, held it at 3200 K for 4.5 ps, cooled it to 1400 K in 9 ps and then to 100 K, and relaxed it. r²SCAN at 500 eV (PAW, Γ point, dipole correction) then relaxed it for up to 12 steps, towards 0.12 eV/Å. Atoms tagged 0 stayed where the potentials put them, and those tagged 2 moved as one body. The undoped stacks' and crystalline oxides' values were calculated beforehand in the DFT code, with the same PAW files. A threshold shift is the vacuum step of a blank, which is the same stack with a layer of HfO₂, less this stack's. The blank's layer has as many cations as this one. What HSE06 adds to the blank is taken from a blank with eight. No cell was tested for whether bonds still join the silica to the hafnia.", "check_against_measurements": "At this dose the method failed its check. With La, Al and Y, mean shifts from the blank were 0.37 V off, where predicting no shift gives 0.29, though the three came out in the measured order. From the stack with no layer, which wasn't the check's zero, they were 0.20 V off. The measured values were interpolated or scaled from other doses, and the other elements and quantities are unchecked at this one. No measured shift was compared for Zr.", "limits": "There is no silicon channel, gate metal or fixed charge, and the layer was put at the interface by hand. The potentials have no explicit long-range electrostatics. PET-MAD's energies favour large dipoles more than r²SCAN's do, so it probably exaggerates differences between layers. The slab's free faces can set its gap. The melt's height is fixed by an assumed volume for each oxide, which the added thickness mostly repeats.", "note": "This is one small glass. Its step scatters from glass to glass by 0.6 to 1.2 V, depending on the layer, so only the mean of many is a prediction. A state's shares are as the DFT code divides it among the atoms, and another division would give other shares.", "zero_of_the_shifts": "The blank only adds HfO₂ to HfO₂, which should shift nothing, yet its vacuum step lies 0.41 ± 0.05 V from that of the stack with no layer, for an unknown cause. So the zero of these shifts is unsure by about that much, and those from the blank were mostly more negative than the measured ones. This layer's mean shift is negative from the blank and positive from the stack with no layer, so the calculation doesn't show which way it moves a threshold.", "threshold_shift_of_all_cells_V": {"mean": -0.118, "standard_error": 0.066, "cells": 128, "mean_from_the_stack_with_no_layer": 0.292}, "r2SCAN": {"vacuum_step_hafnia_less_silica_eV": -1.257, "slab_gap_eV": 4.128, "highest_filled_state_shares": {"Si": 0.0, "O": 0.96, "Hf": 0.01, "Zr": 0.03}, "lowest_empty_state_shares": {"Si": 0.0, "O": 0.35, "Hf": 0.11, "Zr": 0.54}, "threshold_shift_V": -0.348, "largest_force_left_eV_per_angstrom": 0.098, "dopants": {"Zr": {"effective_coordination_number": 5.57, "oxygen_bond_angstrom": 2.105, "share_of_its_oxygens_on_Si": 0.2, "share_of_its_oxygens_on_Hf": 0.52}}, "Si_O_Si_bridges": 44, "oxygens_on_one_Si": 8, "O_O_bonds": 0}, "structure_from_the_learned_potentials": {"cell_angstrom": [10.5, 10.5, 30.0], "elements": "Si Si Si O Si O Si O O O O Si Si Si Si O O Si O Si Si O O Si O Si O O Si O O Si O Si O Si Si O Si Si Si O O O O O O O O Si O O O O Si O O O O O O O O O O O O O O O O O O Hf Hf O O O O O O O O O Hf O O O O O O O O Hf O O O Hf O Hf O O Hf O Hf Hf Hf O O O Hf O O Hf Hf O O Hf O O Hf Hf O O O Hf Hf O O Hf Hf O Hf O O O O Hf Hf O O Hf O O O O Zr Zr O O O Zr Zr Zr O Zr O O O Zr O O O O O O O Zr O O Zr O Zr O O O Zr O Zr O", "tags": "101111000111011101011101101001101000010001110000010101001001000001010111211112112111222122212111221211221122222222112222112121111211212112121221111111111111111111111111111111111111", "positions_angstrom": [[2.842, 7.312, 10.807], [4.583, 10.281, 5.957], [5.85, 7.373, 11.01], [0.869, 0.155, 11.23], [9.807, 10.352, 10.692], [7.275, 3.692, 9.894], [7.96, 3.932, 8.343], [3.571, 0.845, 5.199], [2.392, 4.998, 7.461], [3.544, 10.217, 12.007], [5.913, 6.97, 9.47], [8.506, 6.316, 12.002], [2.43, 1.911, 5.716], [5.036, 9.71, 12.484], [5.865, 2.753, 10.066], [2.925, 0.821, 9.695], [4.439, 0.126, 7.56], [4.174, 3.409, 12.776], [9.932, 1.533, 7.215], [8.702, 3.503, 13.619], [7.302, 1.073, 12.022], [5.908, 8.971, 11.286], [4.771, 2.489, 8.738], [2.436, 10.26, 10.798], [4.327, 7.103, 11.53], [3.667, 1.329, 8.362], [3.081, 6.291, 9.58], [2.744, 3.464, 5.288], [8.448, 7.494, 6.514], [6.603, 8.452, 17.497], [6.07, 0.398, 12.884], [3.612, 7.319, 6.244], [3.892, 8.263, 16.943], [7.721, 10.218, 5.776], [0.664, 5.128, 5.595], [2.115, 6.365, 8.293], [6.062, 6.389, 7.983], [7.777, 2.393, 12.815], [2.249, 4.91, 5.836], [8.604, 1.15, 8.069], [9.87, 1.815, 5.612], [4.952, 3.282, 11.316], [9.924, 8.854, 10.1], [8.999, 6.48, 10.402], [9.361, 3.34, 5.274], [0.924, 1.578, 5.147], [7.606, 2.42, 7.884], [9.434, 7.773, 7.792], [8.337, 8.736, 5.474], [9.847, 7.42, 9.348], [4.711, 6.505, 7.122], [6.579, 1.358, 10.572], [7.852, 10.403, 7.388], [7.502, 7.183, 15.423], [9.651, 4.77, 6.018], [9.295, 4.494, 7.59], [0.7, 6.581, 9.061], [6.132, 10.405, 5.43], [3.072, 6.178, 5.188], [8.78, 4.85, 12.654], [4.128, 8.732, 5.658], [7.008, 7.414, 7.208], [8.808, 6.131, 5.684], [6.715, 4.896, 7.972], [2.352, 7.602, 7.254], [1.867, 7.058, 19.123], [8.712, 0.802, 5.032], [2.53, 8.77, 10.149], [2.51, 1.845, 7.343], [9.26, 0.845, 9.517], [6.869, 6.519, 11.901], [9.072, 7.5, 12.948], [8.708, 1.717, 24.894], [3.212, 6.973, 20.808], [8.467, 0.001, 20.806], [1.271, 9.187, 17.489], [7.218, 6.808, 19.259], [8.678, 3.468, 22.94], [4.57, 1.65, 21.149], [9.512, 3.109, 19.151], [1.024, 8.703, 24.968], [2.045, 8.69, 21.059], [4.575, 5.257, 21.307], [9.795, 1.703, 21.312], [4.832, 5.205, 23.424], [8.712, 8.709, 24.904], [8.675, 10.456, 22.948], [10.172, 2.816, 13.791], [5.952, 3.459, 23.128], [3.462, 1.71, 24.906], [8.681, 6.967, 22.939], [0.904, 1.696, 17.585], [0.708, 6.962, 23.139], [3.065, 3.552, 20.877], [2.047, 1.755, 21.139], [6.988, 3.416, 19.16], [3.464, 8.7, 24.894], [7.422, 6.958, 24.521], [7.246, 1.614, 20.892], [10.088, 5.213, 23.426], [3.528, 4.889, 12.929], [4.594, 8.656, 21.283], [7.417, 3.463, 24.52], [3.429, 6.939, 22.946], [8.55, 6.946, 20.823], [3.219, 10.431, 20.884], [10.088, 8.708, 23.437], [3.423, 10.462, 22.95], [3.424, 3.45, 22.94], [3.462, 5.196, 24.9], [10.089, 1.711, 23.433], [1.021, 1.711, 24.963], [1.019, 5.211, 24.958], [7.42, 10.46, 24.528], [5.811, 8.63, 19.365], [9.812, 5.251, 21.048], [0.7, 3.461, 23.142], [2.173, 10.457, 24.538], [6.273, 8.706, 24.952], [0.702, 10.458, 23.154], [8.356, 3.353, 20.812], [5.88, 5.187, 19.622], [6.267, 5.21, 24.95], [9.802, 10.445, 19.246], [8.709, 5.217, 24.891], [0.587, 5.406, 19.201], [5.774, 4.353, 15.655], [10.13, 10.267, 14.662], [7.294, 8.86, 20.708], [2.172, 6.953, 24.531], [0.706, 8.783, 19.497], [1.669, 5.124, 17.493], [4.832, 1.71, 23.43], [9.816, 8.704, 21.279], [6.27, 1.716, 24.953], [9.423, 5.211, 17.622], [4.843, 6.363, 15.242], [4.84, 8.704, 23.428], [0.596, 1.681, 19.636], [5.947, 10.46, 23.144], [6.814, 0.366, 18.596], [2.172, 3.457, 24.529], [5.954, 6.955, 23.13], [2.01, 5.299, 20.908], [4.63, 6.879, 19.265], [4.736, 8.638, 13.705], [5.496, 1.798, 19.322], [8.312, 3.488, 17.368], [2.947, 2.333, 12.922], [4.429, 3.667, 19.37], [7.273, 5.13, 21.082], [1.436, 1.893, 14.16], [6.871, 0.631, 16.584], [8.215, 6.929, 17.344], [4.983, 10.353, 16.188], [8.846, 8.676, 14.587], [6.335, 2.584, 16.734], [5.218, 3.369, 14.028], [4.069, 4.482, 16.745], [5.658, 8.344, 15.649], [8.641, 0.078, 11.842], [7.99, 3.893, 15.075], [2.001, 0.447, 15.624], [9.785, 7.207, 19.165], [3.799, 1.674, 17.871], [2.165, 6.74, 15.106], [8.782, 1.46, 16.755], [2.477, 3.175, 17.315], [1.959, 7.126, 12.121], [1.894, 0.043, 19.372], [3.381, 6.703, 13.556], [1.947, 3.198, 15.421], [3.158, 10.266, 17.222], [9.355, 8.584, 16.584], [1.632, 3.457, 19.32], [7.222, 9.759, 15.034], [10.498, 0.025, 16.607], [4.444, 10.153, 19.221], [3.104, 6.386, 16.754], [6.834, 5.186, 17.273]]}, "structure_after_r2SCAN": {"cell_angstrom": [10.5, 10.5, 30.0], "elements": "Si Si Si O Si O Si O O O O Si Si Si Si O O Si O Si Si O O Si O Si O O Si O O Si O Si O Si Si O Si Si Si O O O O O O O O Si O O O O Si O O O O O O O O O O O O O O O O O O Hf Hf O O O O O O O O O Hf O O O O O O O O Hf O O O Hf O Hf O O Hf O Hf Hf Hf O O O Hf O O Hf Hf O O Hf O O Hf Hf O O O Hf Hf O O Hf Hf O Hf O O O O Hf Hf O O Hf O O O O Zr Zr O O O Zr Zr Zr O Zr O O O Zr O O O O O O O Zr O O Zr O Zr O O O Zr O Zr O", "tags": "101111000111011101011101101001101000010001110000010101001001000001010111211112112111222122212111221211221122222222112222112121111211212112121221111111111111111111111111111111111111", "positions_angstrom": [[2.872, 7.306, 10.789], [4.583, 10.281, 5.957], [5.884, 7.4, 10.977], [0.87, 0.126, 11.198], [9.814, 10.31, 10.654], [7.326, 3.684, 9.885], [7.96, 3.932, 8.343], [3.571, 0.845, 5.199], [2.392, 4.998, 7.461], [3.518, 10.174, 11.973], [5.938, 6.96, 9.46], [8.551, 6.282, 11.836], [2.43, 1.911, 5.716], [5.034, 9.723, 12.394], [5.914, 2.741, 10.001], [2.919, 0.807, 9.678], [4.439, 0.126, 7.56], [4.199, 3.375, 12.637], [9.932, 1.533, 7.215], [8.816, 3.442, 13.34], [7.303, 1.018, 11.905], [5.898, 9.009, 11.176], [4.771, 2.489, 8.738], [2.433, 10.23, 10.756], [4.371, 7.095, 11.482], [3.667, 1.329, 8.362], [3.087, 6.275, 9.57], [2.744, 3.464, 5.288], [8.448, 7.494, 6.514], [6.967, 8.421, 17.106], [6.036, 0.438, 12.773], [3.612, 7.319, 6.244], [4.243, 8.249, 16.639], [7.721, 10.218, 5.776], [0.664, 5.128, 5.595], [2.115, 6.365, 8.293], [6.062, 6.389, 7.983], [7.817, 2.349, 12.633], [2.249, 4.91, 5.836], [8.604, 1.15, 8.069], [9.87, 1.815, 5.612], [5.044, 3.324, 11.229], [9.946, 8.813, 10.08], [8.927, 6.419, 10.224], [9.361, 3.34, 5.274], [0.924, 1.578, 5.147], [7.606, 2.42, 7.884], [9.434, 7.773, 7.792], [8.337, 8.736, 5.474], [9.852, 7.396, 9.305], [4.711, 6.505, 7.122], [6.605, 1.313, 10.447], [7.852, 10.403, 7.388], [7.823, 7.132, 15.048], [9.651, 4.77, 6.018], [9.295, 4.494, 7.59], [0.704, 6.559, 9.054], [6.132, 10.405, 5.43], [3.072, 6.178, 5.188], [8.824, 4.798, 12.412], [4.128, 8.732, 5.658], [7.008, 7.414, 7.208], [8.808, 6.131, 5.684], [6.715, 4.896, 7.972], [2.352, 7.602, 7.254], [2.336, 6.928, 18.638], [8.712, 0.802, 5.032], [2.535, 8.746, 10.102], [2.51, 1.845, 7.343], [9.275, 0.827, 9.508], [6.931, 6.601, 11.891], [9.31, 7.439, 12.657], [9.149, 1.633, 24.463], [3.648, 6.845, 20.38], [8.874, -0.058, 20.364], [1.624, 9.089, 17.109], [7.628, 6.807, 18.869], [9.118, 3.384, 22.508], [4.999, 1.572, 20.728], [10.082, 3.258, 18.791], [1.464, 8.619, 24.536], [2.488, 8.565, 20.61], [4.995, 5.193, 20.879], [10.225, 1.62, 20.872], [5.273, 5.121, 22.992], [9.152, 8.626, 24.472], [9.116, 10.373, 22.516], [10.268, 2.746, 13.434], [6.393, 3.375, 22.696], [3.903, 1.626, 24.474], [9.122, 6.884, 22.507], [1.227, 1.6, 17.23], [1.148, 6.878, 22.707], [3.548, 3.438, 20.451], [2.49, 1.641, 20.764], [7.493, 3.318, 18.749], [3.904, 8.617, 24.463], [7.862, 6.875, 24.089], [7.689, 1.555, 20.485], [10.529, 5.13, 22.994], [3.541, 4.84, 12.824], [5.034, 8.549, 20.836], [7.857, 3.379, 24.089], [3.87, 6.855, 22.514], [8.975, 6.887, 20.412], [3.652, 10.344, 20.463], [10.529, 8.624, 23.005], [3.863, 10.378, 22.518], [3.864, 3.366, 22.509], [3.902, 5.112, 24.469], [10.529, 1.627, 23.001], [1.462, 1.628, 24.531], [1.459, 5.127, 24.526], [7.86, 10.377, 24.097], [6.223, 8.568, 18.991], [10.235, 5.171, 20.728], [1.141, 3.377, 22.71], [2.614, 10.373, 24.106], [6.713, 8.622, 24.52], [1.142, 10.374, 22.723], [8.802, 3.302, 20.402], [6.343, 5.109, 19.131], [6.708, 5.126, 24.518], [10.225, 10.354, 18.803], [9.149, 5.134, 24.459], [0.921, 5.171, 18.854], [5.978, 4.321, 15.392], [10.448, 10.304, 14.324], [7.721, 8.797, 20.322], [2.612, 6.869, 24.099], [1.125, 8.651, 19.085], [1.876, 4.956, 17.118], [5.272, 1.626, 22.998], [10.254, 8.629, 20.842], [6.71, 1.632, 24.522], [9.673, 5.168, 17.098], [5.138, 6.285, 14.955], [5.28, 8.621, 22.996], [1.052, 1.589, 19.271], [6.388, 10.376, 22.712], [7.279, 0.261, 18.228], [2.613, 3.373, 24.097], [6.394, 6.871, 22.698], [2.424, 5.186, 20.457], [5.027, 6.771, 18.794], [4.806, 8.623, 13.582], [5.905, 1.708, 18.868], [8.641, 3.428, 16.955], [3.006, 2.262, 12.606], [4.957, 3.571, 19.002], [7.715, 5.068, 20.622], [1.507, 1.746, 13.811], [7.231, 0.546, 16.217], [8.56, 6.886, 16.925], [5.344, 10.325, 15.861], [9.154, 8.69, 14.222], [6.616, 2.472, 16.482], [5.234, 3.27, 13.894], [4.315, 4.454, 16.534], [5.951, 8.261, 15.335], [8.621, -0.024, 11.787], [8.147, 3.85, 14.805], [2.309, 0.391, 15.288], [10.242, 7.038, 18.786], [4.107, 1.636, 17.502], [2.4, 6.765, 15.11], [9.125, 1.446, 16.375], [2.745, 3.077, 16.838], [2.015, 7.138, 12.119], [2.316, -0.057, 18.967], [3.476, 6.65, 13.501], [2.046, 3.112, 15.014], [3.509, 10.232, 16.848], [9.664, 8.569, 16.218], [2.147, 3.305, 18.926], [7.508, 9.702, 14.629], [10.839, -0.054, 16.308], [4.891, 10.126, 18.825], [3.379, 6.366, 16.736], [7.051, 5.146, 17.002]]}, "run_times": ["melt and quench of 2 cells with the learned potential PET-MAD, 64 runs (180 atoms): 3,702 to 5,894 s each on 4 vCPUs (AMD EPYC, Intel Xeon).", "r²SCAN relaxation, 128 runs (180 atoms): 91 to 1,520 s each on 16 vCPUs (AMD EPYC, Intel Xeon).", "HSE06 single point, 4 runs (180 atoms): 464 to 622 s each on 16 vCPUs (AMD EPYC)."]}